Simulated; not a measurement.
{"formula": "Al3(PO4)2F3·7H2O", "space_group": "P-1", "property": "spin–orbit splittings at the band edges", "method": {"name": "r²SCAN with spin–orbit coupling", "program": "dft", "known_error": "In our tests on 11 semiconductors with no atom heavier than tellurium, r²SCAN's split-off energies were typically 5% under the measured ones (in Carrier and Wei, arXiv:cond-mat/0403409), while its gaps are usually too narrow, and its spin splittings have had only one test against measurement (Sakano et al., arXiv:1205.3005)."}, "notes": ["The bands, and so the gap, were made self-consistent with spin–orbit coupling, with no atom moved.", "The crystal has an inversion, which with time reversal keeps every level twofold, so no band's spins are split.", "Coordinates of k are in the reciprocal axes of the conventional cell.", "The remaining notes are on the crystal's structure and ground state.", "The gap in r²SCAN+rVV10 is typically 20 to 30% too narrow, by our tests."], "values": {"r²SCAN_gap_without_the_coupling_eV": 6.04, "r²SCAN_gap_with_the_coupling_eV": 6.04, "valence_top_at": "near k = (−0.29, 0.42, 0.29)", "conduction_bottom_at": "Γ", "valence_spin_splitting_meV": 0, "valence_spin_splitting_coefficient_α_eV_Å": 0, "conduction_spin_splitting_meV": 0, "conduction_spin_splitting_coefficient_α_eV_Å": 0}, "structure": {"cell": {"a": 6.973, "b": 9.216, "c": 10.093, "alpha": 95.82, "beta": 98, "gamma": 100.45}, "sites": [["Al", "2i", 0.1204, 0.1856, 0.3503], ["Al", "2i", 0.206, 0.7266, 0.125], ["Al", "2i", 0.3217, 0.0545, 0.7948], ["H", "2i", 0.1215, 0.4095, 0.0206], ["H", "2i", 0.1388, 0.2515, 0.9513], ["H", "2i", 0.1597, 0.4602, 0.41], ["H", "2i", 0.1449, 0.4356, 0.2523], ["H", "2i", 0.1874, 0.6581, 0.5474], ["H", "2i", 0.2988, 0.6043, 0.8995], ["H", "2i", 0.2957, 0.3812, 0.7832], ["H", "2i", 0.2952, 0.5527, 0.6352], ["H", "2i", 0.3105, 0.9952, 0.5354], ["H", "2i", 0.3238, 0.779, 0.907], ["H", "2i", 0.3679, 0.2534, 0.57], ["H", "2i", 0.4744, 0.9185, 0.6112], ["H", "2i", 0.5019, 0.3222, 0.4652], ["H", "2i", 0.4907, 0.5253, 0.19], ["P", "2i", 0.0349, 0.8358, 0.3722], ["P", "2i", 0.3042, 0.0713, 0.1021], ["O", "2i", 0.0159, 0.7763, 0.5076], ["O", "2i", 0.0695, 0.3367, 0.9402], ["O", "2i", 0.1015, 0.3884, 0.3286], ["O", "2i", 0.1484, 0.999, 0.3997], ["O", "2i", 0.151, 0.7391, 0.2984], ["O", "2i", 0.1843, 0.9161, 0.1001], ["O", "2i", 0.1747, 0.1735, 0.705], ["O", "2i", 0.2533, 0.1842, 0.2066], ["O", "2i", 0.2574, 0.6913, 0.9436], ["O", "2i", 0.2664, 0.1241, 0.9622], ["O", "2i", 0.2816, 0.5904, 0.5473], ["O", "2i", 0.3731, 0.2581, 0.4749], ["O", "2i", 0.3712, 0.4817, 0.7858], ["O", "2i", 0.4002, 0.9969, 0.6213], ["O", "2i", 0.4723, 0.9277, 0.8635], ["F", "2i", 0.1126, 0.8962, 0.7599], ["F", "2i", 0.2367, 0.5362, 0.1387], ["F", "2i", 0.4714, 0.7858, 0.1863]], "relaxed_in": "r²SCAN+rVV10", "starting_structure": "a measured one, of the deuterated compound, from the Crystallography Open Database"}, "ground_state": {"method": "r²SCAN+rVV10", "program": "dft", "energy_above_hull_meV_per_atom": 1, "magnetic_order": "none"}, "notes_on_the_results": {"notes": ["Without the coupling, neither edge is a threefold level that lies clear of the other bands, so no split-off energy is given."]}, "run_times": {"this_property": ["r²SCAN single point, 2 runs (74 atoms): 11 s (16 k-points) and 25 s (60 k-points) on 16 vCPUs (AMD EPYC).", "r²SCAN single point with band energies, 2 runs (74 atoms, 16 k-points): 15 s (bands at 30 k-points) and 36 s (bands at 73 k-points) on 16 vCPUs (AMD EPYC).", "r²SCAN+SOC single point with band energies (74 atoms, 16 k-points, with a search for the band edges over many further k-points): 42 s on 16 vCPUs (AMD EPYC).", "Together these used 34 vCPU-minutes."]}}